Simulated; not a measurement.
{"material": "amorphous SiO₂/largely crystalline HfO₂ with an oxide layer of 75% Lu and 25% Be", "family": "dipole layers between amorphous silica and largely crystalline hafnia", "design": {"dopant": "Lu", "codopant": "Be", "share": 25}, "added_cations_1e14_per_cm2": {"Be": 1.81, "Lu": 5.44}, "method": "Learned potentials made this structure. NEP89 quenched the two films, and PET-MAD relaxed them, and then, with every mass set to 25 u, melted the middle of the stack at 5000 K, held it at 3200 K for 4.5 ps, cooled it to 1400 K in 9 ps and then to 100 K, and relaxed it. r²SCAN at 500 eV (PAW, Γ point, dipole correction) then relaxed it for up to 12 steps, towards 0.12 eV/Å. Atoms tagged 0 stayed where the potentials put them, and those tagged 2 moved as one body. The undoped stacks' and crystalline oxides' values were calculated beforehand in the DFT code, with the same PAW files. A threshold shift is the vacuum step of a blank, which is the same stack with a layer of HfO₂, less this stack's.", "check_against_measurements": "This method missed its check: for six elements, differences between mean shifts were 0.32 V off, where 0.25 was allowed and predicting no change gives 0.44. That supports a large change's direction, and not its size. The other quantities are unchecked. No measured shift was compared for Be. No measured shift was compared for Lu.", "limits": "There is no silicon channel, gate metal or fixed charge, and the layer was put at the interface by hand. The potentials have no explicit long-range electrostatics. PET-MAD's energies favour large dipoles more than r²SCAN's do, so it probably exaggerates differences between layers. The slab's free faces can set its gap. The melt's height is fixed by an assumed volume for each oxide, which the added thickness mostly repeats.", "note": "This is one small glass. Its step scatters from glass to glass by 0.6 to 1.2 V, depending on the layer, so only the mean of many is a prediction. A state's shares are as the DFT code divides it among the atoms, and another division would give other shares.", "zero_of_the_shifts": "The blank only adds HfO₂ to HfO₂, which should shift nothing, yet its vacuum step lies 0.26 ± 0.05 V from that of the stack with no layer, for an unknown cause. So the zero of these shifts is unsure by about that much, and those from the blank were mostly more negative than the measured ones. This layer's mean shift is negative from the blank and positive from the stack with no layer, so the calculation doesn't show which way it moves a threshold.", "threshold_shift_of_all_cells_V": {"mean": -0.246, "standard_error": 0.077, "cells": 128, "mean_from_the_stack_with_no_layer": 0.019}, "r2SCAN": {"vacuum_step_hafnia_less_silica_eV": -1.303, "slab_gap_eV": 4.344, "highest_filled_state_shares": {"O": 0.95, "Si": 0.0, "Hf": 0.04, "Lu": 0.01, "Be": 0.0}, "lowest_empty_state_shares": {"O": 0.41, "Si": 0.0, "Hf": 0.56, "Lu": 0.03, "Be": 0.0}, "threshold_shift_V": -0.526, "largest_force_left_eV_per_angstrom": 0.663, "dopants": {"Be": {"effective_coordination_number": 3.46, "oxygen_bond_angstrom": 1.619, "share_of_its_oxygens_on_Si": 0.33, "share_of_its_oxygens_on_Hf": 0.67}, "Lu": {"effective_coordination_number": 5.06, "oxygen_bond_angstrom": 2.219, "share_of_its_oxygens_on_Si": 0.52, "share_of_its_oxygens_on_Hf": 0.56}}, "Si_O_Si_bridges": 38, "oxygens_on_one_Si": 20, "O_O_bonds": 0}, "structure_from_the_learned_potentials": {"cell_angstrom": [10.5, 10.5, 29.0], "elements": "O O Si O O Si O O O O Si Si O Si O O Si Si Si O Si O O O Si Si O O O O Si Si O O O O Si O O O O O Si O Si Si O Si O O O O Si O O O O O O O O Si O Si Si Si O O Si O O O O O Hf O O O O O O Hf Hf Hf Hf O Hf Hf O O O O O O O Hf O Hf O O O O O O Hf O Hf Hf O O Hf O Hf O O O O O Hf Hf Hf O O Hf O O O Hf O O O Hf Hf O O Hf O O O O Hf Hf O O O O O O Lu Be O Lu O Lu O Lu O Lu O Lu Be O O", "tags": "1001110011011110011100101001010001101000000101000011000101100111111101012112212121111221111122222121122112221122212211111111222211122122121122221111111111111111111", "positions_angstrom": [[9.011, 6.357, 11.996], [4.109, 6.675, 7.53], [1.584, 4.051, 8.054], [6.433, 9.912, 12.544], [6.59, 5.291, 11.554], [2.549, 4.51, 11.07], [2.352, 7.379, 5.777], [8.678, 5.124, 7.671], [3.678, 1.689, 10.366], [8.818, 3.445, 9.782], [1.629, 8.667, 6.498], [7.94, 5.286, 12.463], [7.572, 5.609, 14.063], [1.463, 8.9, 9.633], [10.272, 2.048, 11.633], [1.655, 8.47, 8.124], [7.398, 9.168, 8.587], [1.277, 5.201, 15.256], [7.558, 10.459, 11.464], [4.98, 7.126, 10.766], [3.836, 0.393, 6.355], [2.869, 3.189, 7.586], [5.541, 8.405, 14.557], [0.127, 3.354, 7.889], [5.54, 6.056, 17.901], [7.943, 5.652, 6.307], [7.91, 9.407, 5.487], [0.14, 8.812, 10.525], [6.96, 10.434, 7.666], [0.783, 8.643, 13.365], [5.672, 6.67, 7.95], [6.789, 10.482, 6.046], [5.194, 10.15, 5.805], [1.956, 10.454, 9.712], [7.65, 9.635, 10.087], [5.534, 3.272, 6.712], [1.398, 8.476, 14.851], [0.074, 8.82, 6.01], [6.182, 8.06, 8.646], [6.534, 6.389, 6.619], [7.602, 4.289, 5.434], [2.514, 9.981, 6.103], [3.943, 3.288, 6.356], [2.462, 7.856, 10.4], [9.007, 8.393, 6.212], [3.944, 8.325, 10.918], [3.984, 0.674, 7.961], [2.973, 6.073, 6.524], [8.116, 2.613, 7.337], [3.692, 1.853, 5.602], [2.268, 0.875, 12.694], [1.769, 4.235, 9.669], [9.042, 3.619, 8.185], [3.614, 4.779, 5.702], [7.008, 1.477, 5.401], [1.787, 5.621, 11.896], [8.846, 6.849, 5.66], [4.748, 1.387, 12.726], [7.654, 1.538, 11.14], [8.65, 8.45, 7.811], [5.913, 5.393, 8.918], [3.534, 0.377, 9.465], [2.637, 3.235, 12.147], [8.846, 2.676, 11.231], [3.414, 1.782, 11.971], [5.43, 5.59, 10.498], [0.095, 4.441, 14.409], [4.124, 4.694, 10.726], [7.038, 2.917, 6.171], [8.766, 10.053, 12.465], [1.665, 5.462, 7.276], [3.68, 8.811, 12.401], [0.486, 6.014, 23.592], [8.297, 8.868, 14.792], [3.146, 4.146, 19.426], [8.127, 7.755, 21.584], [5.406, 0.76, 21.779], [6.972, 2.183, 19.119], [8.171, 2.503, 23.538], [6.543, 6.244, 16.597], [0.481, 2.514, 23.598], [5.343, 0.794, 19.431], [0.7, 2.678, 17.708], [0.247, 9.201, 18.132], [7.035, 7.359, 15.026], [0.479, 9.516, 23.599], [6.879, 4.254, 23.165], [3.252, 7.949, 19.32], [1.268, 7.394, 18.914], [0.429, 0.871, 18.446], [4.474, 0.888, 17.72], [7.455, 0.72, 14.729], [8.127, 4.252, 21.58], [8.171, 9.5, 23.544], [5.406, 4.259, 21.775], [1.629, 7.765, 23.17], [0.156, 0.762, 21.782], [3.054, 0.169, 16.53], [2.877, 7.771, 21.583], [4.27, 9.562, 19.976], [9.539, 9.442, 19.898], [8.127, 0.751, 21.586], [5.406, 7.762, 21.777], [2.693, 2.931, 17.852], [7.886, 4.067, 19.472], [0.154, 7.764, 21.783], [4.291, 2.51, 22.064], [6.877, 7.755, 23.168], [2.355, 9.402, 17.958], [4.561, 4.74, 17.74], [1.627, 0.764, 23.173], [8.176, 5.999, 23.538], [9.542, 2.509, 22.067], [9.358, 2.62, 19.866], [5.73, 2.508, 23.592], [2.922, 9.516, 23.543], [1.098, 4.253, 19.186], [0.444, 9.243, 15.995], [10.478, 5.897, 18.428], [9.265, 0.268, 15.57], [4.63, 9.993, 13.636], [2.852, 9.274, 14.999], [6.624, 5.827, 19.132], [8.602, 0.747, 19.291], [2.878, 4.262, 21.579], [2.927, 6.014, 23.534], [2.924, 2.517, 23.541], [9.544, 6.008, 22.066], [0.781, 4.973, 16.791], [3.766, 6.022, 19.948], [4.308, 2.562, 19.989], [9.54, 9.511, 22.07], [6.876, 0.754, 23.17], [4.683, 0.83, 15.264], [5.734, 6.008, 23.589], [4.294, 6.011, 22.061], [6.3, 2.965, 15.742], [0.156, 4.259, 21.781], [9.177, 5.862, 19.965], [6.945, 9.982, 19.351], [1.632, 4.262, 23.168], [4.29, 9.512, 22.068], [5.729, 9.507, 23.596], [2.877, 0.768, 21.586], [8.44, 3.732, 12.425], [4.396, 9.612, 10.012], [1.949, 1.704, 15.906], [4.726, 7.458, 18.028], [1.164, 2.578, 13.908], [7.674, 9.912, 13.698], [9.604, 2.256, 16.284], [8.263, 3.877, 15.71], [1.461, 6.838, 15.073], [0.337, 0.02, 12.154], [9.392, 7.578, 17.885], [4.081, 3.206, 16.242], [8.908, 10.279, 17.494], [7.867, 7.88, 19.424], [10.467, 0.848, 14.119], [0.402, 7.121, 11.92], [6.188, 1.503, 15.233], [8.814, 4.454, 17.734], [2.623, 4.284, 15.022]]}, "structure_after_r2SCAN": {"cell_angstrom": [10.5, 10.5, 29.0], "elements": "O O Si O O Si O O O O Si Si O Si O O Si Si Si O Si O O O Si Si O O O O Si Si O O O O Si O O O O O Si O Si Si O Si O O O O Si O O O O O O O O Si O Si Si Si O O Si O O O O O Hf O O O O O O Hf Hf Hf Hf O Hf Hf O O O O O O O Hf O Hf O O O O O O Hf O Hf Hf O O Hf O Hf O O O O O Hf Hf Hf O O Hf O O O Hf O O O Hf Hf O O Hf O O O O Hf Hf O O O O O O Lu Be O Lu O Lu O Lu O Lu O Lu Be O O", "tags": "1001110011011110011100101001010001101000000101000011000101100111111101012112212121111221111122222121122112221122212211111111222211122122121122221111111111111111111", "positions_angstrom": [[8.915, 6.32, 12.06], [4.109, 6.675, 7.53], [1.584, 4.051, 8.054], [6.631, 9.924, 12.566], [6.644, 5.03, 11.554], [2.601, 4.6, 11.036], [2.352, 7.379, 5.777], [8.678, 5.124, 7.671], [3.876, 1.737, 10.385], [8.778, 3.494, 9.765], [1.629, 8.667, 6.498], [7.983, 5.106, 12.466], [7.668, 5.389, 14.089], [1.823, 8.723, 9.673], [10.322, 1.885, 11.28], [1.655, 8.47, 8.124], [7.398, 9.168, 8.587], [1.442, 5.344, 15.291], [7.722, 10.427, 11.437], [5.432, 7.192, 10.939], [3.836, 0.393, 6.355], [2.869, 3.189, 7.586], [5.649, 8.121, 14.251], [0.127, 3.354, 7.889], [5.671, 6.28, 17.847], [7.943, 5.652, 6.307], [7.91, 9.407, 5.487], [0.585, 8.571, 10.682], [6.96, 10.434, 7.666], [0.874, 8.745, 13.442], [5.672, 6.67, 7.95], [6.789, 10.482, 6.046], [5.194, 10.15, 5.805], [2.259, 10.301, 9.854], [7.799, 9.56, 10.082], [5.534, 3.272, 6.712], [1.582, 8.601, 14.87], [0.074, 8.82, 6.01], [6.182, 8.06, 8.646], [6.534, 6.389, 6.619], [7.602, 4.289, 5.434], [2.514, 9.981, 6.103], [3.943, 3.288, 6.356], [3.07, 7.76, 10.037], [9.007, 8.393, 6.212], [4.333, 8.365, 10.849], [3.984, 0.674, 7.961], [2.973, 6.073, 6.524], [8.116, 2.613, 7.337], [3.692, 1.853, 5.602], [2.377, 1.009, 12.623], [1.812, 4.216, 9.67], [9.042, 3.619, 8.185], [3.614, 4.779, 5.702], [7.008, 1.477, 5.401], [1.783, 5.713, 11.81], [8.846, 6.849, 5.66], [4.839, 1.41, 12.863], [7.7, 1.496, 11.078], [8.65, 8.45, 7.811], [5.913, 5.393, 8.918], [3.766, 0.385, 9.522], [2.835, 3.356, 12.149], [8.918, 2.598, 11.122], [3.59, 1.868, 11.983], [5.563, 5.616, 10.532], [0.349, 4.629, 14.316], [4.137, 4.937, 10.707], [7.038, 2.917, 6.171], [8.966, 10.062, 12.415], [1.665, 5.462, 7.276], [3.769, 8.852, 12.262], [0.675, 6.295, 23.55], [8.411, 8.873, 14.756], [3.28, 4.427, 19.39], [8.315, 8.037, 21.541], [5.594, 1.041, 21.736], [7.177, 2.476, 19.184], [8.359, 2.785, 23.496], [6.654, 6.389, 16.53], [0.669, 2.796, 23.555], [5.522, 1.108, 19.38], [0.557, 3.067, 18.041], [0.466, 9.508, 18.12], [7.208, 7.305, 14.863], [0.668, 9.798, 23.556], [7.067, 4.536, 23.123], [3.442, 8.224, 19.293], [1.455, 7.693, 18.884], [0.504, 1.102, 18.524], [4.694, 1.351, 17.647], [7.802, 0.84, 14.649], [8.315, 4.534, 21.538], [8.359, 9.782, 23.502], [5.594, 4.541, 21.733], [1.817, 8.047, 23.127], [0.344, 1.043, 21.739], [3.511, 0.214, 16.443], [3.065, 8.052, 21.54], [4.478, 9.851, 19.918], [9.694, 9.696, 19.879], [8.315, 1.033, 21.543], [5.594, 8.044, 21.735], [2.582, 3.179, 17.874], [8.03, 4.375, 19.452], [0.342, 8.046, 21.74], [4.479, 2.792, 22.022], [7.065, 8.037, 23.126], [2.581, 9.686, 17.951], [4.685, 4.955, 17.752], [1.815, 1.046, 23.13], [8.364, 6.281, 23.496], [9.73, 2.79, 22.025], [9.639, 2.925, 19.742], [5.918, 2.789, 23.55], [3.11, 9.798, 23.501], [1.246, 4.727, 19.284], [0.654, 9.419, 16.003], [10.642, 6.246, 18.383], [9.537, 0.421, 15.514], [4.822, 9.894, 13.565], [3.063, 9.312, 14.947], [6.776, 6.067, 19.068], [8.807, 0.991, 19.238], [3.066, 4.544, 21.537], [3.115, 6.296, 23.491], [3.113, 2.799, 23.499], [9.732, 6.29, 22.024], [0.838, 5.159, 16.797], [3.95, 6.295, 19.916], [4.47, 2.852, 19.943], [9.728, 9.793, 22.028], [7.064, 1.036, 23.128], [5.253, 0.35, 15.342], [5.922, 6.29, 23.547], [4.482, 6.293, 22.019], [6.447, 2.877, 15.786], [0.344, 4.541, 21.739], [9.327, 6.144, 19.905], [7.12, 10.274, 19.273], [1.82, 4.544, 23.125], [4.478, 9.793, 22.026], [5.917, 9.789, 23.554], [3.065, 1.05, 21.544], [8.631, 3.62, 12.383], [4.806, 9.755, 10.076], [2.712, 1.754, 15.606], [4.884, 7.701, 17.966], [1.525, 2.682, 14.003], [7.918, 9.957, 13.68], [9.905, 2.421, 16.3], [8.356, 3.868, 15.702], [1.641, 6.982, 15.147], [0.565, 0.053, 12.06], [9.561, 7.888, 17.865], [4.212, 3.303, 16.353], [9.092, 10.51, 17.447], [8.029, 8.184, 19.364], [10.704, 1.034, 14.062], [0.326, 7.073, 12.192], [6.455, 1.405, 15.251], [8.989, 4.591, 17.706], [2.794, 4.449, 15.138]]}, "run_times": ["melt and quench of 2 cells with the learned potential PET-MAD, 64 runs (163 atoms): 2,660 to 5,688 s each on 4 vCPUs (AMD EPYC, Intel Xeon).", "r²SCAN relaxation, 128 runs (163 atoms): 134 to 571 s each on 16 vCPUs (AMD EPYC, Intel Xeon).", "HSE06 single point, 4 runs (163 atoms): 427 to 854 s each on 16 vCPUs (AMD EPYC, Intel Xeon)."]}